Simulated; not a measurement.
{"formula": "AsTeS3", "space_group": "P2_1/c", "property": "effective masses", "method": {"name": "r²SCAN+rVV10 without spin–orbit coupling or phonons, as the bare bands' conductivity masses, averaged over each edge's carriers at 300 K", "program": "The DFT code and BoltzTraP2 26.3.1"}, "notes": ["A carrier's mass is the harmonic mean over directions.", "The distance to the next band is the least at one k-point, among the states within 0.1 eV of the edge.", "Coordinates of k are in the reciprocal axes of the conventional cell."], "caution": "Some of these results are doubtful; see the notes after them.", "structure": {"cell": {"a": 3.569, "b": 16.459, "c": 9.016, "beta": 91.26}, "sites": [["As", "4e", 0.2515, 0.1237, 0.4737], ["Te", "4e", 0.2913, 0.5839, 0.6313], ["S", "4e", 0.2465, 0.7059, 0.9482], ["S", "4e", 0.2528, 0.029, 0.6586], ["S", "4e", 0.2747, 0.0949, 0.0657]], "relaxed_in": "r²SCAN+rVV10", "starting_structure": "a calculated one from the Alexandria database"}, "values": {"electron_mass_mₑ": 0.38, "electron_masses_by_direction_mₑ": {"along b": 0.24, "at 6° from a": 0.29, "at 6° from the normal to the ab plane": 3.0}, "electron_density_of_states_mass_mₑ": 0.51, "effective_density_of_conduction_states_at_300_K_per_cm3": 9.2e+18, "conduction_bottom_at": "zone-boundary point k = (0.5, 0, 0)", "distance_to_the_next_conduction_band_eV": 0.21, "hole_mass_mₑ": 0.45, "hole_masses_by_direction_mₑ": {"along b": 0.24, "normal to the bc plane": 0.58, "along c": 1.3}, "hole_density_of_states_mass_mₑ": 0.5, "effective_density_of_valence_states_at_300_K_per_cm3": 8.9e+18, "valence_top_at": "zone-boundary point k = (0.5, 0, 0)", "distance_to_the_next_valence_band_eV": 0.35}, "ground_state": {"method": "r²SCAN+rVV10", "program": "dft", "energy_above_hull_meV_per_atom": 113, "magnetic_order": "none"}, "notes_on_the_results": {"notes": ["The gap of these bands, 0.21 eV, is well under HSE06's with spin–orbit coupling, 0.45, so a light band's mass is probably too light.", "The remaining notes are on the crystal's structure and ground state.", "In r²SCAN+rVV10, a gap as narrow as this crystal's is often half the real one, or less."], "on_the_method": {"known_error": "These bands' gap is far from HSE06's, which our tests don't cover, and a light band's mass can then be off by a factor of two or more."}}, "run_times": {"this_property": ["r²SCAN+rVV10 single point with band energies, 6 runs (20 atoms, 40 k-points): from 14 s (bands at 42 k-points) to 69 s (bands at 320 k-points) on 16 vCPUs (AMD EPYC), summing to 4.6 min.", "BoltzTraP2, band interpolation and Boltzmann transport (20 atoms, 6 bands, 696 irreducible k-points): 18 s on 4 vCPUs (AMD EPYC).", "Together these used 74 vCPU-minutes."]}}